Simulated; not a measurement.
{"formula": "Pd5Ag2Sn", "space_group": "I4/mmm", "property": "Bader charges", "method": {"name": "r²SCAN, with Bader's analysis of the density", "program": "our DFT code", "known_error": "In our tests on over 100 crystals, our DFT code's and VASP's mean charges of an element differed by 0.01 e in the median, and by about 0.3 e at most, in perchlorates, where our DFT code's match a calculation with all the electrons."}, "notes": ["A Bader charge is not an oxidation state: in a salt it's usually smaller, and in an alloy it also counts how the atoms share the space.", "Our own script averages the atoms' charges, and gives any maximum of the density on a bond between two like atoms of a non-metal or metalloid to those atoms.", "Electrons between the atoms, as in an electride, count as an atom's unless the density has a maximum there.", "The values leave out spin–orbit coupling."], "values": {"mean_charges_e": {"Pd": -0.22, "Ag": 0.1, "Sn": 0.91}, "mean_basin_volumes_Å3": {"Pd": 16.2, "Ag": 15.9, "Sn": 15.2}}, "structure": {"cell": {"a": 4.121, "c": 15.091}, "sites": [["Pd", "2a", 0, 0, 0], ["Pd", "8g", 0, 0.5, 0.1224], ["Ag", "4e", 0, 0, 0.2494], ["Sn", "2b", 0, 0, 0.5]], "relaxed_in": "r²SCAN", "starting_structure": "a calculated one from the Alexandria database"}, "ground_state": {"method": "r²SCAN", "program": "our DFT code", "energy_above_hull_meV_per_atom": 0, "magnetic_order": "none"}, "run_times": {"this_property": ["Our DFT code, r²SCAN single point with Bader charges (8 atoms, 800 k-points): 17 s on 4 vCPUs (AMD EPYC)."]}}